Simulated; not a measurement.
{"formula": "Sr4Ca3Sn3N2", "space_group": "Cmmm", "property": "optical response and colour of a metal", "method": {"name": "r²SCAN", "program": "dft", "known_error": "In our tests on 21 metals, its reflectance near 633 nm missed the measured one by 4 percentage points in the median, but by 19 to 28 in copper, TiN and AuAl₂, and in an earlier test by 38 in VN."}, "notes": ["The spectrum is that of independent particles, without local fields or spin–orbit coupling. The free electrons' damping isn't calculated, but taken as 0.1 eV. The transitions between bands are smeared by 0.1 eV, and their lifetimes, which would smooth peaks and dips, are left out.", "A reflectance is a flat surface's at normal incidence, and the colour is that of its mirror reflection in daylight. They and ε are means over polarisations. The film is free-standing and has that mean ε, and the sunlight is AM1.5G. The sphere is far smaller than the wavelength, and a value for a range is a mean over photon energy. The dip is the lowest clear local minimum from 390 to 750 nm, and its place is only rough."], "caution": "Some of these results are doubtful; see the notes after them.", "values": {"unscreened_plasma_energy_of_free_electrons_eV": null, "polarisation_of_plasmon_and_onset": "none, as they are those of the mean ε", "lowest_plasmon_eV": null, "interband_onset_eV": null, "reflectance_percent": {"450 nm": 39, "550 nm": 39, "633 nm": 38, "650 nm": 37}, "permittivity_at_633_nm": {"ε1": 10, "ε2": 10}, "dip_in_reflectance": {"wavelength_nm": 690, "reflectance_percent": 36}, "interband_ε2": {"0.5 eV": 5.8, "0.75 eV": 4.1, "1 eV": 5.2, "1.25 eV": 7.0, "1.5 eV": 12, "2 eV": 11, "3 eV": 13, "5 eV": 5.0}, "colour_CIELAB": {"L*": 69, "a*": -1, "b*": 0, "C*": 1}, "sunlight_absorbed_by_an_opaque_piece_percent": 62, "daylight_through_a_10_nm_film_percent": 35, "width_of_hyperbolic_range_eV": 0.0, "absorption_of_a_small_sphere_in_water_um2_per_um3": {"400 to 700 nm": 12, "700 to 1350 nm": 3.4}, "mean_interband_ε2_from_800_to_2500_nm": 6.4}, "structure": {"cell": {"a": 4.881, "b": 25.089, "c": 5.271}, "sites": [["Sr", "4i", 0, 0.1963, 0], ["Sr", "4j", 0, 0.0945, 0.5], ["Ca", "2a", 0, 0, 0], ["Ca", "4i", 0, 0.4079, 0], ["Sn", "2c", 0.5, 0, 0.5], ["Sn", "4j", 0, 0.2897, 0.5], ["N", "4i", 0, 0.0993, 0]], "relaxed_in": "r²SCAN", "starting_structure": "a calculated one from the Open Quantum Materials Database"}, "ground_state": {"method": "r²SCAN", "program": "dft", "energy_above_hull_meV_per_atom": 2, "magnetic_order": "none"}, "notes_on_the_results": {"notes": ["In this method it is a semimetal, whose few free carriers depend on how the Fermi level is smeared. Their plasma energy comes out about 1.2 eV (1.6 along a, 0.4 along b and 1.2 along c), which is too rough to count as a value, and the plasmon gets none either.", "Up to 8 eV, the mean ε₂ of the transitions between bands has local peaks of 13 at 1.6 eV, 12 at 2.2 eV and 15 at 3.3 eV. It is already over 1 at 0.3 eV, the lowest energy that is looked at, so no onset is given.", "At 633 nm, depending on the polarisation, it reflects 41% along a, 39% along b and 34% along c, a contrast of 7 points.", "The absorption of a small sphere of it in water has no strong, clear peak between 0.5 and 5 eV, but rises to 101 μm² per μm³ by 5 eV. The sphere's plasmon needs ε₁ near −3.5 and a small ε₂.", "From 3.33 eV to 4.08 eV, ε₁ is negative for one polarisation and positive for another, and that is the widest of several such stretches. But to count as hyperbolic it has to be larger in size than ε₂ in both, and no such range is 0.05 eV wide. Within that stretch it comes nearest at 3.88 eV, where ε is −0.49 + 7.9i along a, −7.5 + 10i along b and 1.6 + 10i along c.", "The remaining notes are on the crystal's structure and ground state.", "The ground state's bands, in r²SCAN, touch or overlap only slightly, and that functional can close a real gap."]}, "run_times": {"this_property": ["r²SCAN single point with independent-particle optics (12 atoms, 216 k-points, 124 empty bands): 54 min on 4 vCPUs (AMD EPYC)."]}}